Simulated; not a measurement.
{"formula": "Nb2VFe", "space_group": "P4/mmm", "property": "a calculation that gave no result", "of": {"calculation": "the spins' linear response", "settings": {"transition": "Néel", "functional": "r2SCAN"}}, "method": {"name": "the spins' linear response, for the crystal as relaxed in r²SCAN", "program": "dft"}, "notes": ["The remaining notes are on the crystal's structure and ground state.", "r²SCAN puts the magnetic metals Cr, Fe and Co too low in energy beside many of their compounds, so one that has been made can seem unstable, most of all where that element is among its competing phases.", "r²SCAN can give a metal moments that are too large, or that the real one lacks, and can choose the wrong order."], "structure": {"cell": {"a": 4.377, "c": 3.122}, "sites": [["Nb", "2e", 0, 0.5, 0.5], ["V", "1a", 0, 0, 0], ["Fe", "1c", 0.5, 0.5, 0]], "relaxed_in": "r²SCAN", "starting_structure": "a calculated one from the Alexandria database"}, "ground_state": {"method": "r²SCAN", "program": "dft", "energy_above_hull_meV_per_atom": 104, "magnetic_order": "antiferromagnetic"}, "notes_on_the_results": {"notes": ["The calculation in r²SCAN gave no ordering temperature. The response couldn't be completed, as happens where a moment dies on the finer mesh or the state is unstable, so there are no values."]}, "run_times": {"this_calculation": ["r²SCAN single point (8 atoms, 108 k-points, spin-polarised, light settings): 16 s on 4 vCPUs (Intel Xeon).", "r²SCAN single point with exchange couplings, stopped by an error (8 atoms, 768 k-points, spin-polarised): 2.6 min on 16 vCPUs (Intel Xeon).", "Together these used 42 vCPU-minutes."]}}